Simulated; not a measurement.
{"formula": "Mg3Pd3Ga2", "space_group": "Cmcm", "property": "electric field gradients and quadrupole couplings", "method": {"name": "r²SCAN", "program": "our DFT code", "known_error": "In our tests on 74 crystals, 83 quadrupole couplings of various elements lay typically 10% from the measured ones, and within 25% four times in five, though small ones can be far off."}, "notes": ["The gradients are for atoms at rest. Vzz is the tensor's principal value of largest size. A coupling is the size of eQVzz/h, for the isotope's tabulated quadrupole moment Q (Stone, IAEA, INDC(NDS)-0833, 2021). A site's number counts its element's sites in the structure's order."], "caution": "Some of these results are doubtful; see the notes after them.", "structure": {"cell": {"a": 4.173, "b": 9.953, "c": 13.121}, "sites": [["Mg", "4c", 0, 0.1827, 0.25], ["Mg", "8f", 0, 0.4413, 0.1109], ["Pd", "4c", 0, 0.8981, 0.25], ["Pd", "8f", 0, 0.112, 0.0576], ["Ga", "8f", 0, 0.2602, 0.6]], "relaxed_in": "r²SCAN", "starting_structure": "a calculated one from the Alexandria database"}, "values": {"sites": {"Mg1": {"Vzz_1e21_V_per_m2": -1.76, "asymmetry": 0.82, "isotope": "25Mg", "quadrupole_coupling_size_MHz": 8.45, "highest_NQR_line_MHz": 2.3}, "Mg2": {"Vzz_1e21_V_per_m2": 1.29, "asymmetry": 0.59, "isotope": "25Mg", "quadrupole_coupling_size_MHz": 6.21, "highest_NQR_line_MHz": 1.76}, "Pd1": {"Vzz_1e21_V_per_m2": -2.39, "asymmetry": 0.75, "isotope": "105Pd", "quadrupole_coupling_size_MHz": 38.1, "highest_NQR_line_MHz": 10.5}, "Pd2": {"Vzz_1e21_V_per_m2": -4.52, "asymmetry": 0.2, "isotope": "105Pd", "quadrupole_coupling_size_MHz": 72.1, "highest_NQR_line_MHz": 21.5}, "Ga": {"Vzz_1e21_V_per_m2": 3.65, "asymmetry": 0.15, "Vzz_axis": "towards a neighbouring Pd", "isotope": "69Ga", "quadrupole_coupling_size_MHz": 15.1, "highest_NQR_line_MHz": 7.58}}}, "ground_state": {"method": "r²SCAN", "program": "our DFT code", "energy_above_hull_meV_per_atom": 50, "magnetic_order": "none"}, "notes_on_the_results": {"notes": ["By Löwdin's projections, Ga's p orbital along the axis of Vzz holds 0.87 electrons, and the two across it 0.94 each on average. These counts move charge from anions to cations, so they compare only between sites with like neighbours, and to about 0.03 electron. In our tests an imbalance of under 0.2 electron followed the gradient poorly.", "The gradient at Pd1 and Pd2 is what is left of large parts that cancel. In our repeats of gradients over 0.3 × 10²¹ V/m² that passed our other checks, our DFT code's and VASP's sizes differed by over a quarter at 3 of 36 sites of Pd and 12 of 55 of Pt.", "At Mg1, Mg2, Pd1 and Pd2, a coarser mesh of k-points may change the gradient by up to a quarter, or by 0.04 × 10²¹ V/m² where it is small.", "Where the asymmetry is near 1, Vzz's sign and axis say little."]}, "run_times": {"this_property": ["Our DFT code, r²SCAN single point with electric field gradients, 2 runs (16 atoms): 10 s (384 k-points) and 16 s (768 k-points) on 16 vCPUs (AMD EPYC).", "Our DFT code, r²SCAN single point (16 atoms, 384 k-points): 16 s on 16 vCPUs (AMD EPYC).", "Together these used 11 vCPU-minutes."]}}